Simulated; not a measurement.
{"formula": "Na3WO4Cl", "space_group": "P4/nmm", "property": "relaxed structure and ground state", "method": {"name": "LAK", "program": "VASP 6.6.1", "in_general": "The crystal is relaxed with density functional theory in VASP, a plane-wave PAW code, using LAK, a meta-GGA functional, with spin. DFT starts from a learned potential's guess (PET-MAD or PET-OMat) where that lies near the starting structure, and from the starting structure too where the guess goes far. A few collinear magnetic orders are tried wherever a moment survives, and the relaxation keeps the starting symmetry unless such an order lowers it. All this is at 0 K, for perfectly ordered crystals, without zero-point energy, spin–orbit coupling, a Hubbard U or long-range dispersion forces. VASP gives the energies, forces and stresses, and our own optimiser moves the atoms and the cell, with the stress corrected for the finite cutoff."}, "structure": {"origin_choice": 2, "cell": {"a": 7.409, "c": 5.264}, "sites": [["Na", "2c", 0.25, 0.25, 0.348], ["Na", "4d", 0, 0, 0], ["W", "2b", 0.75, 0.25, 0.5], ["O", "8i", 0.25, 0.5576, 0.2949], ["Cl", "2c", 0.25, 0.25, 0.8336]], "relaxed_in": "LAK", "starting_structure": "a measured one from the Crystallography Open Database", "before_relaxation": {"space_group": "P4/nmm", "origin_choice": 2, "cell": {"a": 7.518, "c": 5.36}, "sites": [["Na", "2c", 0.25, 0.25, 0.3603], ["Na", "4d", 0, 0, 0], ["W", "2b", 0.75, 0.25, 0.5], ["O", "8i", 0.25, 0.5611, 0.3019], ["Cl", "2c", 0.25, 0.25, 0.8435]]}}, "values": {"volume_Å3_per_atom": 16.05, "density_g_per_cm3": 4.05, "formation_energy_eV_per_atom": -2.383, "band_gap_eV": 5.25, "least_direct_gap_eV": 5.29, "magnetic_order": "none"}, "measured": ["Measured at an unlisted temperature: a = 7.518 Å and c = 5.360 Å (Han et al., Journal of Solid State Chemistry, 2016; COD 1561544). The relaxed volume is 4.6% smaller. In the measured cell, the relaxed fractional coordinates put every atom within 0.07 Å of its measured place."], "notes_on_the_results": {"notes": ["Relaxed Na₃WO₄Cl: space group P4/nmm, 18 atoms in the primitive cell, 16.05 Å³ per atom, 4.05 g/cm³", "Neighbours: Na1 has 4 O at 2.30 Å and 2 Cl at 2.56 and 2.71 Å [NaO₄Cl₂ octahedron, angles 83 to 97°]. Na2 has 4 O at 2.45 Å and 2 Cl at 2.76 Å [NaO₄Cl₂ octahedron, angles 79 to 101°]. W has 4 O at 1.79 Å [WO₄ tetrahedron]. O has 1 W at 1.79 Å and 3 Na (1 at 2.30 and 2 at 2.45 Å). Cl has 6 Na (1 at 2.56, 1 at 2.71 and 4 at 2.76 Å). The shortest Na–Na distance is 3.20 Å and Na–W 3.71 Å.", "Formation energy: −2.383 eV per atom, from bcc Na (space group Im-3m), bcc W (space group Im-3m), O₂ molecules and Cl₂ molecules.", "Magnetism: no moments survive from a start with parallel spins.", "Band gap (LAK): 5.25 eV, indirect, from Z to Γ. The least direct gap is 5.29 eV, at Γ."]}, "run_times": {"this_calculation": ["VASP, LAK single point, 2 runs (18 atoms): 5.7 min (72 k-points) and 51 min (16 k-points, spin-polarised, light settings) on 4 vCPUs (AMD EPYC).", "The learned potential PET-OMat, finite-difference Hessian to precondition DFT's relaxation (18 atoms): 10 s on 4 vCPUs (AMD EPYC).", "VASP, LAK relaxation (18 atoms, 16 k-points, 3 steps): 3.2 min on 16 vCPUs (Intel Xeon).", "VASP, LAK single point with band energies (18 atoms, 45 k-points, bands at 56 k-points): 5.2 min on 16 vCPUs (AMD EPYC).", "Together these used 6.1 vCPU-hours."]}}